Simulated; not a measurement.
{"material": "amorphous La₀.₇B₀.₃O₁.₅ on GaAs", "family": "amorphous insulators on silicon, germanium and other cubic channels", "design": {"channel": "GaAs", "host": "La", "guest": "B", "share": 0.3, "nitrogen": 0}, "what": "one cell of amorphous La₀.₇B₀.₃O₁.₅", "formula": "La28B12O60", "method": "Quenched from the melt with the learned potential PET-MAD, which also gave the vibrations, and relaxed with its cell in r²SCAN (our DFT code). The gap with vibrations is from one snapshot, so its difference from the gap at rest is noisy. A gap is at Γ. It passes over one filled level for every 20 anions, and up to as many empty ones that are spread over fewer than ten atoms. The optical permittivity is from r²SCAN in VASP.", "check_against_measurements": {"summary": "This method failed its check, against internal photoemission from one group on 12 channels and photoemission from seven groups on silicon. Between channels, a change in the insulator's conduction edge over the channel's valence edge was 0.68 eV off (root mean square), where 0.5 was allowed and predicting no change gives 0.70. A change of insulator was 0.69 eV off for electrons, against 0.64, and 0.87 for holes, against 0.92. Without silica, both were about twice as far off as predicting no change. Against internal photoemission, the conduction edges of insulators other than silica lay 0.5 eV too low on silicon, on average, and 0.5 eV too high on germanium. Barriers for holes were 0.7 eV too high on average, and Al₂O₃'s and HfO₂'s on silicon 0.9 to 2.3 eV too high. Nine of the alloy channels weren't compared, SiGe among them. The channel's gap, which the barrier for electrons subtracts, is unchecked, as are the density, the permittivity and the bonds.", "properties": {}}, "caveats": ["By our own rule, a cell is partly crystallised if its cations' strongest Bragg peak is over half a perfect crystal's. Glassy ones have 0.15 to 0.4 of it, and some lie between.", "The hybrid's gaps of these glasses can miss those of real films by about 2 eV either way. Silica's is 9.9 eV against a measured 8.9 (Afanas'ev and Stesmans, 2000)."], "quench_ps": 13.8, "partly_crystallised": false, "density_g_cm3": 5.403, "optical_permittivity_zz": 3.75, "gap_ev": {"r2scan": 4.11, "hse06": 5.202, "dielectric_dependent_pbe0": 6.099, "dielectric_dependent_pbe0_with_vibrations": 5.858}, "cations": {"B": {"anions_around": 3.083, "median_bond_angstrom": 1.383}, "La": {"anions_around": 6.964, "median_bond_angstrom": 2.487}}, "largest_force_left_ev_angstrom": 0.046, "structure_from_learned_potential": {"lattice_angstrom": [[11.552, 0.0, 0.0], [0.0, 11.552, 0.0], [0.0, 0.0, 11.552]], "sites_fractional": [["B", 0.6972, 0.3214, 0.7982], ["B", 0.6368, 0.6445, 0.6085], ["B", 0.124, 0.9762, 0.0773], ["La", 0.5227, 0.1341, 0.3955], ["La", 0.6967, 0.3669, 0.5268], ["O", 0.7799, 0.3932, 0.1461], ["O", 0.1972, 0.4426, 0.6827], ["La", 0.6357, 0.8576, 0.1388], ["O", 0.9597, 0.7914, 0.4215], ["O", 0.3256, 0.2368, 0.7738], ["O", 0.6968, 0.2605, 0.3527], ["O", 0.4246, 0.5304, 0.2821], ["O", 0.971, 0.2615, 0.2511], ["B", 0.9669, 0.6907, 0.3573], ["O", 0.1643, 0.6714, 0.5924], ["O", 0.5153, 0.4917, 0.0378], ["O", 0.1562, 0.0324, 0.8515], ["O", 0.4736, 0.0474, 0.1934], ["La", 0.9091, 0.4484, 0.2929], ["O", 0.1456, 0.1505, 0.3572], ["La", 0.2318, 0.6411, 0.3915], ["O", 0.3374, 0.218, 0.3343], ["B", 0.1558, 0.4701, 0.1142], ["O", 0.6366, 0.7256, 0.6958], ["La", 0.2633, 0.6328, 0.7858], ["O", 0.0031, 0.257, 0.9658], ["La", 0.5983, 0.0952, 0.7212], ["La", 0.0318, 0.5091, 0.6023], ["O", 0.1974, 0.5506, 0.1918], ["O", 0.7282, 0.43, 0.8372], ["O", 0.6782, 0.7473, 0.9666], ["O", 0.0151, 0.5934, 0.4103], ["O", 0.934, 0.6562, 0.7252], ["La", 0.5786, 0.5901, 0.8576], ["O", 0.3796, 0.9984, 0.4664], ["La", 0.7665, 0.8977, 0.4545], ["La", 0.8007, 0.8065, 0.8209], ["La", 0.1323, 0.2138, 0.1523], ["O", 0.9166, 0.6345, 0.9305], ["O", 0.02, 0.0316, 0.0736], ["La", 0.1517, 0.3242, 0.8342], ["O", 0.1966, 0.01, 0.1649], ["O", 0.519, 0.24, 0.1336], ["O", 0.6799, 0.9961, 0.2998], ["O", 0.1582, 0.8873, 0.0018], ["La", 0.7997, 0.1418, 0.2272], ["La", 0.3825, 0.9176, 0.9266], ["La", 0.2547, 0.0732, 0.664], ["O", 0.9307, 0.6785, 0.2459], ["O", 0.1689, 0.7903, 0.2566], ["La", 0.4354, 0.3166, 0.9487], ["O", 0.4177, 0.7185, 0.8835], ["O", 0.9157, 0.3736, 0.4943], ["B", 0.4198, 0.4683, 0.3838], ["O", 0.0061, 0.4877, 0.8168], ["O", 0.5752, 0.9956, 0.9434], ["O", 0.7486, 0.0239, 0.0546], ["O", 0.6559, 0.6928, 0.4974], ["O", 0.7565, 0.2642, 0.7121], ["La", 0.8767, 0.4159, 0.9797], ["La", 0.9548, 0.0924, 0.8634], ["La", 0.4658, 0.851, 0.5677], ["O", 0.2377, 0.2276, 0.5214], ["O", 0.3719, 0.1355, 0.0329], ["O", 0.3822, 0.764, 0.4104], ["O", 0.7553, 0.018, 0.8488], ["B", 0.683, 0.6474, 0.3831], ["La", 0.3481, 0.9085, 0.2743], ["La", 0.0408, 0.8301, 0.6388], ["La", 0.0685, 0.9537, 0.3401], ["O", 0.6083, 0.533, 0.6273], ["O", 0.2241, 0.3882, 0.0586], ["O", 0.6101, 0.9849, 0.5469], ["O", 0.0034, 0.8871, 0.8512], ["O", 0.4236, 0.9741, 0.7309], ["O", 0.2018, 0.6245, 0.9711], ["O", 0.0357, 0.471, 0.1045], ["O", 0.5096, 0.3974, 0.4159], ["O", 0.6783, 0.7305, 0.3014], ["La", 0.388, 0.3702, 0.6223], ["B", 0.1272, 0.9106, 0.8686], ["B", 0.6911, 0.0172, 0.9517], ["La", 0.0622, 0.6996, 0.0865], ["O", 0.5431, 0.2309, 0.5826], ["O", 0.8522, 0.8962, 0.6414], ["O", 0.1066, 0.9897, 0.5376], ["O", 0.4372, 0.8105, 0.1191], ["O", 0.4106, 0.4779, 0.8038], ["O", 0.9024, 0.0509, 0.3872], ["B", 0.4535, 0.1387, 0.1207], ["B", 0.9547, 0.5951, 0.8258], ["O", 0.0519, 0.1999, 0.7093], ["B", 0.2473, 0.1989, 0.4045], ["La", 0.0058, 0.1906, 0.5102], ["La", 0.3721, 0.6204, 0.0907], ["La", 0.5945, 0.4127, 0.2198], ["O", 0.6035, 0.2661, 0.8489], ["O", 0.2005, 0.839, 0.7968], ["O", 0.327, 0.4776, 0.4581], ["O", 0.7191, 0.5351, 0.3725]]}, "structure_after_r2scan": {"lattice_angstrom": [[11.966, 0.255, -0.038], [0.255, 11.506, -0.222], [-0.038, -0.222, 11.124]], "sites_fractional": [["B", 0.6803, 0.3104, 0.8459], ["B", 0.6687, 0.6583, 0.6192], ["B", 0.1323, 0.9394, 0.0618], ["La", 0.5347, 0.1339, 0.408], ["La", 0.7088, 0.3678, 0.5472], ["O", 0.7744, 0.3637, 0.142], ["O", 0.194, 0.4474, 0.679], ["La", 0.6193, 0.8624, 0.1477], ["O", 0.9412, 0.7642, 0.4347], ["O", 0.3191, 0.2368, 0.7719], ["O", 0.6899, 0.2669, 0.3605], ["O", 0.4325, 0.5572, 0.3171], ["O", 0.9776, 0.2316, 0.2519], ["B", 0.9643, 0.6787, 0.3461], ["O", 0.1519, 0.6645, 0.5705], ["O", 0.4975, 0.5115, 0.0539], ["O", 0.156, 0.0341, 0.866], ["O", 0.4503, 0.0683, 0.2146], ["La", 0.9043, 0.425, 0.2852], ["O", 0.2071, 0.1679, 0.3187], ["La", 0.2421, 0.6409, 0.3815], ["O", 0.3696, 0.269, 0.3991], ["B", 0.1533, 0.4499, 0.1031], ["O", 0.6362, 0.7438, 0.7036], ["La", 0.276, 0.6319, 0.7568], ["O", 0.9938, 0.2369, 0.9491], ["La", 0.5786, 0.0899, 0.7408], ["La", 0.0319, 0.5086, 0.5829], ["O", 0.2045, 0.5332, 0.1722], ["O", 0.6889, 0.4259, 0.8799], ["O", 0.6812, 0.7509, 0.97], ["O", 0.0172, 0.5747, 0.3748], ["O", 0.9419, 0.6577, 0.7163], ["La", 0.576, 0.6029, 0.8673], ["O", 0.3821, 0.0216, 0.4912], ["La", 0.7636, 0.9018, 0.4633], ["La", 0.8052, 0.8049, 0.8268], ["La", 0.125, 0.1879, 0.1169], ["O", 0.9095, 0.6222, 0.9224], ["O", 0.0246, 0.967, 0.0945], ["La", 0.1385, 0.3167, 0.8148], ["O", 0.216, 0.9984, 0.1171], ["O", 0.5046, 0.2551, 0.1513], ["O", 0.6716, 0.0024, 0.3064], ["O", 0.1636, 0.8535, 0.9745], ["La", 0.79, 0.1424, 0.2257], ["La", 0.3697, 0.9406, 0.9494], ["La", 0.2516, 0.0618, 0.6579], ["O", 0.9443, 0.7072, 0.23], ["O", 0.1792, 0.7805, 0.2342], ["La", 0.418, 0.3377, 0.9545], ["O", 0.4076, 0.7239, 0.8944], ["O", 0.9186, 0.3611, 0.4859], ["B", 0.4528, 0.5244, 0.4338], ["O", 0.9756, 0.467, 0.7903], ["O", 0.5687, 0.9968, 0.9613], ["O", 0.7442, 0.0092, 0.065], ["O", 0.6637, 0.6973, 0.5007], ["O", 0.7724, 0.2531, 0.7927], ["La", 0.8688, 0.3989, 0.9648], ["La", 0.9317, 0.0904, 0.8153], ["La", 0.4691, 0.847, 0.5738], ["O", 0.2174, 0.2328, 0.5229], ["O", 0.371, 0.1511, 0.0362], ["O", 0.3572, 0.7899, 0.4212], ["O", 0.7387, 0.0071, 0.8531], ["B", 0.6965, 0.6509, 0.3828], ["La", 0.3138, 0.9446, 0.3017], ["La", 0.0417, 0.8333, 0.6194], ["La", 0.0245, 0.9036, 0.2972], ["O", 0.6974, 0.5507, 0.6517], ["O", 0.2102, 0.3596, 0.039], ["O", 0.6052, 0.9814, 0.5558], ["O", 0.01, 0.8929, 0.8326], ["O", 0.419, 0.9734, 0.7423], ["O", 0.1991, 0.5984, 0.9363], ["O", 0.0359, 0.4553, 0.1], ["O", 0.5376, 0.4446, 0.4569], ["O", 0.6878, 0.7345, 0.3015], ["La", 0.3836, 0.3596, 0.6128], ["B", 0.1298, 0.9119, 0.8508], ["B", 0.6819, 0.0084, 0.9618], ["La", 0.0649, 0.6784, 0.0583], ["O", 0.5643, 0.2414, 0.6003], ["O", 0.8581, 0.9195, 0.6479], ["O", 0.1178, 0.9685, 0.4765], ["O", 0.4253, 0.833, 0.1343], ["O", 0.4247, 0.4796, 0.7906], ["O", 0.8933, 0.0387, 0.3787], ["B", 0.4417, 0.1564, 0.1349], ["B", 0.944, 0.5831, 0.8102], ["O", 0.0484, 0.1745, 0.6815], ["B", 0.2681, 0.2225, 0.4097], ["La", 0.0279, 0.1735, 0.4634], ["La", 0.3571, 0.6514, 0.0863], ["La", 0.5886, 0.4215, 0.2322], ["O", 0.5854, 0.255, 0.8731], ["O", 0.1992, 0.855, 0.7559], ["O", 0.3803, 0.5598, 0.5266], ["O", 0.7344, 0.5382, 0.3659]]}, "run_times": ["r²SCAN and HSE06 on the channel's crystal in our DFT code (8 atoms): 46 s on 16 vCPUs (Intel Xeon).", "melt, quench and vibrations of the glass with PET-MAD, 6 runs (100 atoms): 1,218 to 2,133 s each on 4 vCPUs (AMD EPYC, Intel Xeon).", "r²SCAN relaxation of the glass in our DFT code, 6 runs (100 atoms): 133 to 934 s each on 16 vCPUs (AMD EPYC, Intel Xeon).", "levels of the glass in our DFT code, once with HSE06 and twice with dielectric-dependent PBE0, 6 runs (100 atoms): 219 to 405 s each on 16 vCPUs (AMD EPYC, Intel Xeon).", "melt and quench of the insulator on the channel with PET-MAD, 10 runs (225 atoms): 486 to 1,730 s each on 16 vCPUs (AMD EPYC, Intel Xeon).", "r²SCAN relaxation of the stack in our DFT code, 10 runs (225 atoms): 354 to 551 s each on 16 vCPUs (AMD EPYC)."]}